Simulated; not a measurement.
{"title": "First ligand exchange, on TiN(111), with a full layer of O in the places of the next N, and H on one O in three: AlMe₃ monomer binds at O–H and loses Me as CH₄", "sort": "first ligand exchange", "process": "Steps of this sort occur in a precursor's half-cycle of atomic layer deposition. These molecules and this surface are one of many combinations that were calculated for comparison, and need not be a working process.", "equation": "O–H* + AlMe₃ → O–AlMe₂* + CH₄", "notation": "A star marks what is bound to the surface. Me is methyl. AlMe₃ arrives as a monomer. Such compounds can form dimers or chains, and the energies leave out what it takes to part those.", "surface": "TiN(111), with a full layer of O in the places of the next N, and H on one O in three", "molecules": ["AlMe₃, trimethylaluminium (TMA)", "CH₄, methane"], "series": [{"series": "on several surfaces: AlMe₃ monomer binds at X–H and loses Me as CH₄", "what_changes": "the surface", "here": "TiN(111), with a full layer of O in the places of the next N, and H on one O in three"}, {"series": "on TiN(111), with a full layer of O in the places of the next N, and H on one O in three: MMe₃ binds at O–H and loses Me as CH₄", "what_changes": "the central atom M", "here": "Al (monomer)"}], "method": {"slab": "The slab was cut from the bulk crystal, with 7 atomic layers, of which 4 are Ti. The lowest 3 are held at the bulk's places. A held layer of O covers its back. The cell has r²SCAN+rVV10's own lattice constants. The full, ordered layer is an idealised ending. For this record DFT relaxed all but the 48 held atoms of the slab's 112 (Ti₄₈N₃₆H₄O₂₄), in a periodic cell of 10.35 by 10.35 Å at 120° (0.93 nm²) that is 25 Å high.", "dft": "Plane-wave PAW DFT in our DFT code, with a cutoff of 540 eV (around which the plane waves fade out), a 3×3 mesh of k-points shifted from Γ by 0.5 and 0.5 of a step, Gaussian smearing of 0.2 eV and a dipole correction. Each gas is one molecule in a box, at the same cutoff. Structures were converged on r²SCAN+rVV10's own forces, to 0.03 eV/Å unless a doubt says otherwise, by our optimiser, in which a learned potential only chooses the next point. Each energy is then a single point with a search for lower electronic states, magnetic ones included. The values in rev-vdW-DF2 and RPBE are such single points on r²SCAN+rVV10's structures, and not those methods' own minima or saddles. RPBE has no dispersion term, so can put a state that dispersion binds, as it does a large adsorbed molecule, far too high.", "search": "Paths were searched with the potential PET-MAD (PET-MAD-S 1.6, learned from r²SCAN without spin), with D3(BJ) added. From 6 choices of reacting atoms it relaxed 209 poses with the bonds half made, tried to climb from 25 of them to saddles, and drove the bonds from 20 other starts, and found 18 paths, repeats included. The choices were of these sorts: at an OH bonded to three Ti, with that group's own hydrogen; at an O atom bonded to three Ti, with the proton of a neighbour, an OH bonded to three Ti; at an OH bonded to three Ti, with that group's own hydrogen, from a start that also touches an O atom bonded to three Ti. A second learned potential made 138 further searches for saddles and relaxed 200 poses of the adsorbed gas. 3 of the lowest paths were then tried in DFT. The record gives one that runs downhill from the gas if there is one, and otherwise the lowest, preferring those without side reactions. Each saddle has a negative curvature in DFT, and was followed down on both sides. A lower path, or another reaction altogether, may exist. Any barrier between the gas and the path's start wasn't searched for in DFT.", "zero_point_terms": "They are harmonic, from the vibrations of 15 atoms at and around the reacting bonds, with all the others held. Each is for r²SCAN+rVV10's own states, and needn't suit a method whose value is between others. None is given for a value whose free molecule isn't wholly among those atoms.", "warnings": "The optimiser's points go through the program's interface for dynamics, which can warn of a trajectory's energy whenever the search jumps to an unrelated structure. A real change of electronic state at a given structure shows against its single point, and is then listed as a doubt."}, "known_errors": ["This sort of step missed our check against measurements. Against 4 measured apparent activation energies, of silanes with silica's OH and of water with Al–CH₃, with zero-point terms added, r²SCAN+rVV10 was off by 0.27 eV on average (31% of their mean size), and too low in 2. On the same structures the error was 0.26 eV (30%) in HSE06-D3(BJ), 0.28 eV (33%) in rev-vdW-DF2, 0.48 eV (56%) in RPBE. Of 5 differences over 0.3 eV between those cases, r²SCAN+rVV10 had the right sign in 3, and was off by 0.45 eV (55%) on average. One reference was measured in supercritical CO₂, and one is our slope through two measured rates. No barrier of a metal precursor, or on a nitride, was checked. As a rough test of energies, one molecule's ligand exchanges in r²SCAN+rVV10 released this share of a whole cycle's measured heat, which includes the film's condensation: 72% for Al₂O₃.", "In 97 random steps of this kind, searched with one potential, a second search with twice the tries found a path more than 0.1 eV lower, or one with no barrier, in 16, where barriers averaged 0.9 eV. Three slower ones hadn't ended, and neither search can find a mechanism that wasn't among its routes.", "On our structures, mostly of non-metals, VASP's single points repeated 133 of r²SCAN+rVV10's barriers to 0.008 eV on average (1% of their mean size), and 159 reaction energies to 0.012 eV (1%). A finer k-mesh moved such values by under 0.01 eV on average (under 1%), and by 0.17 eV at most.", "Energies are electronic ones, extrapolated to no smearing, with no zero-point, thermal or entropy terms and no spin–orbit coupling. They hold for this slab and coverage, and the slab's size wasn't varied for this case."], "reacting_bonds": {"site_and_mechanism": "at an O atom bonded to three Ti, with the proton of a neighbour, an OH bonded to three Ti", "bonds_to_form": ["H94–C118", "Al113–O95"], "bonds_to_break": ["O93–H94", "Al113–C118"]}, "outcome": "One saddle was found on the path.", "values": [{"quantity": "barrier", "definition": "The energy of the saddle less that of the path's start.", "eV": {"r²SCAN+rVV10": 0.21, "rev-vdW-DF2": 0.18, "RPBE": 0.23}, "agreement": "The slab's 2 methods with dispersion span 0.03 eV, or 14% of r²SCAN+rVV10's value.", "zero_point_term_to_add_eV": {"r²SCAN+rVV10": -0.11}}, {"quantity": "saddle's energy from the gas", "definition": "The energy of the saddle less that of the reactants apart. It's negative where the saddle lies below the gas's level.", "eV": {"r²SCAN+rVV10": -1.49, "rev-vdW-DF2": -1.28, "RPBE": -0.14}, "agreement": "The slab's 2 methods with dispersion agree on the sign, and span 0.21 eV, or 14% of r²SCAN+rVV10's value. RPBE, without dispersion, has the same sign as r²SCAN+rVV10."}, {"quantity": "reverse barrier", "definition": "The energy of the saddle less that of the path's end.", "eV": {"r²SCAN+rVV10": 0.76, "rev-vdW-DF2": 0.78, "RPBE": 0.94}, "agreement": "The slab's 2 methods with dispersion span 0.02 eV, or 3% of r²SCAN+rVV10's value.", "zero_point_term_to_add_eV": {"r²SCAN+rVV10": -0.11}}, {"quantity": "adsorption energy", "definition": "The energy of the path's start less that of the reactants apart. It's negative where the gas binds, before it reacts. Only places near the reacting sites were searched.", "eV": {"r²SCAN+rVV10": -1.7, "rev-vdW-DF2": -1.46, "RPBE": -0.37}, "agreement": "The slab's 2 methods with dispersion agree on the sign, and span 0.24 eV, or 14% of r²SCAN+rVV10's value. RPBE, without dispersion, has the same sign as r²SCAN+rVV10."}, {"quantity": "reaction energy", "definition": "The energy of the products apart less that of the reactants apart. It's negative where the step releases energy. The surface after was relaxed from this path's end, and may not be in its lowest form.", "eV": {"r²SCAN+rVV10": -2.04, "rev-vdW-DF2": -1.91, "RPBE": -1.3}, "agreement": "The slab's 2 methods with dispersion agree on the sign, and span 0.13 eV, or 6% of r²SCAN+rVV10's value. RPBE, without dispersion, has the same sign as r²SCAN+rVV10."}, {"quantity": "reaction energy to the lowest product found", "definition": "The same equation's energy, to the lowest product of a separate search over sites and conformers, which a learned potential proposed and DFT relaxed. No path to that product was calculated. This case's series take this value. Its route or site, before it relaxed: at an O atom bonded to three Ti, with the proton of a neighbour, an OH bonded to three Ti. In it O93 is bonded to Ti82, Ti83 and Ti79; O95 is bonded to Al113, Ti80, Ti83 and Ti75; Al113 is bonded to O91, O95, C114 and C122.", "eV": {"r²SCAN+rVV10": -2.47, "rev-vdW-DF2": -2.3, "RPBE": -1.62}, "agreement": "The slab's 2 methods with dispersion agree on the sign, and span 0.17 eV, or 7% of r²SCAN+rVV10's value. RPBE, without dispersion, has the same sign as r²SCAN+rVV10."}, {"quantity": "reaction energy before anything leaves", "definition": "The energy of the path's end less that of the reactants apart.", "eV": {"r²SCAN+rVV10": -2.25, "rev-vdW-DF2": -2.05, "RPBE": -1.08}, "agreement": "The slab's 2 methods with dispersion agree on the sign, and span 0.20 eV, or 9% of r²SCAN+rVV10's value. RPBE, without dispersion, has the same sign as r²SCAN+rVV10."}, {"quantity": "desorption energy of what leaves", "definition": "The energy of the products apart less that of the path's end. It includes the surface's relaxation afterwards, and no barrier to it was searched for.", "eV": {"r²SCAN+rVV10": 0.21, "rev-vdW-DF2": 0.14, "RPBE": -0.22}, "agreement": "The slab's 2 methods with dispersion agree on the sign, and span 0.07 eV, or 33% of r²SCAN+rVV10's value. RPBE, without dispersion, has the opposite sign to r²SCAN+rVV10.", "zero_point_term_to_add_eV": {"r²SCAN+rVV10": -0.04}}], "rate_constants": {"about": "log₁₀ of rates in s⁻¹ over one saddle at one site, by harmonic transition-state theory. Each takes its method's energies, and r²SCAN+rVV10's quantum vibrations of the atoms that the zero-point terms cover, with those under 50 cm⁻¹ raised to that. The spread is that of the methods with dispersion. It isn't the whole error, since tunnelling, other paths, anharmonic motion and the other atoms' entropy are left out. None is given where a barrier is too low for the theory, or from a molecule that the method binds by under 3kT. They haven't been checked against measurements, and aren't rates of growth or etching.", "tables": [{"of": "From the path's start over the saddle. The molecule can desorb instead, so this doesn't rank gases by how readily they react.", "rates": [{"celsius": 100, "log10_per_second": {"r²SCAN+rVV10": 11.6, "rev-vdW-DF2": null, "RPBE": 11.4}}, {"celsius": 200, "log10_per_second": {"r²SCAN+rVV10": 12.0, "rev-vdW-DF2": null, "RPBE": 11.8}}]}, {"of": "Backwards from the path's end over the saddle. The molecule can desorb instead, so this doesn't rank gases by how readily they react.", "rates": [{"celsius": 100, "log10_per_second": {"r²SCAN+rVV10": 2.6, "rev-vdW-DF2": 2.4, "RPBE": null}, "spread_in_decades": 0.2}, {"celsius": 200, "log10_per_second": {"r²SCAN+rVV10": 4.4, "rev-vdW-DF2": null, "RPBE": null}}, {"celsius": 300, "log10_per_second": {"r²SCAN+rVV10": 5.5, "rev-vdW-DF2": null, "RPBE": null}}]}]}, "states": {"about": "All of these are r²SCAN+rVV10's, unless a key names another method. An atom's number is its place in the cell, and a bonded neighbour is any atom within about 1.3 times the sum of the covalent radii, which at a saddle can be a mere contact. Energies count from the surface before the step, with any arriving gas far away. An imaginary wavenumber is from DFT's curvature along a direction that the optimiser's model gave, so its size is a lower limit. Stiff vibrations are the harmonic ones above 1300 cm⁻¹, of the atoms around the reacting bonds alone. Where a molecule has no bound empty level, its LUMO is a state of its box. The dipole is the whole cell's, and is positive where its positive end is on top.", "in_order": [{"state": "the surface before the step", "is": "a minimum", "lengths_Å": {"O93–H94": 0.96}, "stiff_vibrations_per_cm": [3810], "bonded_neighbours_Å": {"O93": "H94 0.96, Ti83 2.13, Ti82 2.13, Ti79 2.13", "H94": "O93 0.96", "O95": "Ti80 1.97, Ti83 1.97, Ti75 1.97"}, "bader_charges_e": {"O93": -1.31, "H94": 0.61, "O95": -1.23}, "work_function_eV": 3.53, "dipole_e_Å": 1.23}, {"state": "the arriving gas", "is": "a molecule of AlC₃H₉", "lengths_Å": {"Al113–C118": 1.95}, "stiff_vibrations_per_cm": [1442, 1446, 3004, 3067, 3096], "bonded_neighbours_Å": {"Al113": "C114 1.95, C118 1.95, C122 1.95", "C118": "H119 1.09, H120 1.09, H121 1.10, Al113 1.95"}, "bader_charges_e": {"Al113": 2.35, "C118": -0.75}, "homo_lumo_gap_eV": {"r²SCAN+rVV10": 5.74}}, {"state": "the path's start", "is": "a minimum", "energy_eV": -1.7, "lengths_Å": {"H94–C118": 1.97, "Al113–O95": 1.92, "O93–H94": 0.98, "Al113–C118": 1.99}, "stiff_vibrations_per_cm": [1482, 1485, 2969, 3034, 3038, 3513], "bonded_neighbours_Å": {"O93": "H94 0.98, Ti82 2.10, Ti79 2.10, Ti83 2.11", "H94": "O93 0.98", "O95": "Al113 1.92, Ti83 2.07, Ti80 2.07, Ti75 2.07", "Al113": "O95 1.92, C114 1.99, C122 1.99, C118 1.99", "C118": "H121 1.10, H119 1.10, H120 1.10, Al113 1.99"}, "bader_charges_e": {"O93": -1.34, "H94": 0.64, "O95": -1.45, "Al113": 2.43, "C118": -0.71, "sum over the atoms from the gas": 0.11}, "work_function_eV": 4.52, "dipole_e_Å": 0.72}, {"state": "the saddle", "is": "a saddle", "energy_eV": -1.49, "lengths_Å": {"H94–C118": 1.42, "Al113–O95": 1.85, "O93–H94": 1.19, "Al113–C118": 2.13}, "angles_deg": {"O93–H94–C118": 163, "Al113–C118–H94": 78, "C118–Al113–O95": 115}, "imaginary_wavenumber_per_cm": 929, "stiff_vibrations_per_cm": [1446, 1480, 1486, 2993, 3054, 3105], "bonded_neighbours_Å": {"O93": "H94 1.19, Ti83 2.05, Ti79 2.05, Ti82 2.07", "H94": "O93 1.19", "O95": "Al113 1.85, Ti83 2.08, Ti80 2.08, Ti75 2.10", "Al113": "O95 1.85, C114 1.97, C122 1.98, C118 2.13", "C118": "H120 1.09, H119 1.09, H121 1.10, Al113 2.13"}, "bader_charges_e": {"O93": -1.29, "H94": 0.5, "O95": -1.48, "Al113": 2.44, "C118": -0.66}, "work_function_eV": 4.03, "dipole_e_Å": 0.97}, {"state": "the path's end", "is": "a minimum", "energy_eV": -2.25, "lengths_Å": {"H94–C118": 1.1, "Al113–O95": 1.76, "O93–H94": 2.22, "Al113–C118": 2.82}, "stiff_vibrations_per_cm": [1311, 1370, 1536, 1550, 3001, 3100, 3160, 3165], "bonded_neighbours_Å": {"O93": "Ti82 1.96, Ti79 1.96, Ti83 1.99", "H94": "C118 1.10", "O95": "Al113 1.76, Ti80 2.12, Ti75 2.13, Ti83 2.14", "Al113": "O95 1.76, C114 1.95, C122 1.95", "C118": "H121 1.09, H120 1.09, H119 1.09, H94 1.10"}, "bader_charges_e": {"O93": -1.23, "H94": -0.04, "O95": -1.53, "Al113": 2.42, "C118": -0.02}, "work_function_eV": 3.27, "dipole_e_Å": 1.36}, {"state": "the surface after the step", "is": "a minimum", "lengths_Å": {"Al113–O95": 1.74}, "bonded_neighbours_Å": {"O93": "Ti79 1.96, Ti82 1.98, Ti83 1.99", "O95": "Al113 1.74, Ti80 2.11, Ti75 2.12, Ti83 2.13", "Al113": "O95 1.74, C114 1.94, C122 1.94"}, "bader_charges_e": {"O93": -1.24, "O95": -1.54, "Al113": 2.41}, "work_function_eV": 3.41, "dipole_e_Å": 1.29}, {"state": "the leaving gas", "is": "a molecule of CH₄", "lengths_Å": {"H94–C118": 1.09}, "bonded_neighbours_Å": {"H94": "C118 1.09", "C118": "H120 1.09, H119 1.09, H121 1.09, H94 1.09"}, "bader_charges_e": {"H94": -0.01, "C118": 0.02}, "homo_lumo_gap_eV": {"r²SCAN+rVV10": 9.74}}]}, "structures": {"about": "Positions in Å of the reacting groups and the atoms that hold them, with the vacuum along +z. The slab is periodic in its plane, so two bonded atoms may be printed a cell apart. The minima and saddles are r²SCAN+rVV10's.", "the path's start": "Ti75 3.39 11.96 14.23; Ti79 0.78 7.46 14.25; Ti80 0.88 10.39 14.23; Ti82 3.49 5.91 14.26; Ti83 3.49 9.01 14.23; O93 2.58 7.46 15.34; H94 2.59 7.59 16.31; O95 2.59 10.45 15.41; Al113 2.59 10.45 17.32; C114 4.19 11.41 18.02; H115 4.07 11.37 19.11; H116 4.25 12.49 17.80; H117 5.16 10.94 17.83; C118 2.63 8.58 18.02; H119 3.53 7.98 17.81; H120 1.74 7.96 17.85; H121 2.65 8.71 19.11; C122 0.94 11.34 18.01; H123 -0.02 10.85 17.79; H124 1.03 11.25 19.11; H125 0.85 12.42 17.85", "the saddle": "Ti75 3.39 11.95 14.23; Ti79 0.82 7.46 14.27; Ti80 0.87 10.39 14.21; Ti82 3.46 5.95 14.30; Ti83 3.49 8.97 14.20; O93 2.58 7.52 15.32; H94 2.56 7.96 16.43; O95 2.58 10.40 15.40; Al113 2.57 10.13 17.23; C114 4.25 10.80 18.02; H115 4.27 10.57 19.09; H116 4.32 11.90 17.98; H117 5.16 10.36 17.61; C118 2.49 8.08 17.84; H119 3.34 7.40 17.94; H120 1.56 7.51 17.89; H121 2.50 8.66 18.77; C122 0.94 10.91 18.02; H123 -0.01 10.48 17.66; H124 0.95 10.73 19.11; H125 0.91 12.00 17.93", "the path's end": "Ti75 3.40 11.97 14.20; Ti79 0.85 7.47 14.32; Ti80 0.86 10.39 14.21; Ti82 3.45 5.98 14.32; Ti83 3.48 8.93 14.25; O93 2.58 7.47 15.25; H94 2.51 8.47 17.23; O95 2.57 10.46 15.45; Al113 2.57 10.72 17.19; C114 4.26 11.04 18.10; H115 4.17 10.78 19.15; H116 4.55 12.10 18.09; H117 5.09 10.44 17.69; C118 2.47 8.11 18.26; H119 3.28 7.39 18.35; H120 1.51 7.62 18.37; H121 2.59 8.88 19.02; C122 0.88 11.07 18.10; H123 0.04 10.49 17.71; H124 0.98 10.81 19.16; H125 0.61 12.13 18.10"}, "run_times": ["search for the step's paths with the learned potential PET-MAD and D3(BJ) (125 atoms): 3,861 s on 16 vCPUs (AMD EPYC).", "first guesses at the step's saddles with the learned potential PET-MAD and D3(BJ) (125 atoms): 509 s on 16 vCPUs (AMD EPYC).", "searches for saddles and their ends with a learned potential, and not DFT, 3 runs (125 atoms): 17 to 219 s each on one shared H100.", "turning groups about their bonds, with no energies: 3 s on 4 vCPUs (AMD EPYC).", "relaxations with a learned potential, and not DFT, 2 runs (120 to 125 atoms): 26 to 35 s each on one shared H100.", "checks of the proposed structures with the learned potential PET-MAD and D3(BJ), 2 runs (125 atoms): 40 to 198 s each on 8 vCPUs (AMD EPYC).", "r²SCAN+rVV10 relaxation in our DFT code, with the learned potential PET-MAD choosing the steps, 8 runs (112 to 125 atoms): 191 to 473 s each on 16 vCPUs (AMD EPYC, Intel Xeon).", "r²SCAN+rVV10 single point in our DFT code, with a search for lower electronic states, 11 runs (112 to 125 atoms): 621 to 1,868 s each on 16 vCPUs (AMD EPYC, AMD EPYC 9755, Intel Xeon, Intel Xeon 6975P-C).", "r²SCAN+rVV10 relaxation of a molecule in our DFT code, with the learned potential PET-MAD choosing the steps, 3 runs (5 to 13 atoms): 14 to 27 s each on 8 vCPUs (AMD EPYC).", "r²SCAN+rVV10 single point of a molecule in our DFT code, with a search for lower electronic states, 3 runs (5 to 13 atoms): 18 to 34 s each on 8 vCPUs (AMD EPYC).", "r²SCAN+rVV10 search for saddles and their ends in our DFT code, with the learned potential PET-MAD choosing the steps (125 atoms): 1,329 s on 16 vCPUs (AMD EPYC).", "search for the lowest product with the learned potential PET-MAD and D3(BJ) (125 atoms): 406 s on 16 vCPUs (AMD EPYC).", "rev-vdW-DF2 single point in our DFT code, with a search for lower electronic states, 2 runs (112 to 120 atoms): 540 to 956 s each on 16 vCPUs (Intel Xeon).", "RPBE single point in our DFT code, with a search for lower electronic states, 2 runs (112 to 120 atoms): 276 to 365 s each on 16 vCPUs (AMD EPYC).", "rev-vdW-DF2 single point of a molecule in our DFT code, with a search for lower electronic states, 2 runs (5 to 13 atoms): 17 to 18 s each on 8 vCPUs (AMD EPYC).", "RPBE single point of a molecule in our DFT code, with a search for lower electronic states, 2 runs (5 to 13 atoms): 7 to 9 s each on 8 vCPUs (AMD EPYC).", "rev-vdW-DF2 single points on 4 structures in our DFT code, with a search for lower electronic states (125 atoms): 1,774 s on 16 vCPUs (Intel Xeon).", "RPBE single points on 4 structures in our DFT code, with a search for lower electronic states (125 atoms): 3,548 s on 16 vCPUs (Intel Xeon).", "r²SCAN+rVV10 force constants by finite differences in our DFT code, 5 runs (112 to 125 atoms): 1,953 to 9,032 s each on 16 vCPUs (AMD EPYC, Intel Xeon).", "r²SCAN+rVV10 force constants by finite differences in our DFT code, 2 runs (5 to 13 atoms): 91 to 126 s each on 8 vCPUs (AMD EPYC)."]}